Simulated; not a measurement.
{"formula": "LaRu2Al2B", "space_group": "P4/mmm", "property": "surface energy and work function", "of": {"face": "(0 0 1)", "terminations": ["La, with Al at 1.42 Å beneath it as cut", "Al, with Ru2B at 1.42 Å beneath it as cut"]}, "method": {"name": "r²SCAN on a slab", "program": "dft", "known_error": "In our r²SCAN tests, work functions were 0.2 eV too low on average and up to 0.7 (37 faces of 16 crystals), and five elements' mean surface energies within 21% of measurement; compounds' are untested."}, "notes": ["The surface stress is rough: in our test on one face of a metal, it went from 0.8 to 1.9 N/m with the mesh and the thickness.", "The cut breaks 22.5 La–Al (3.30 Å), 22.5 La–Ru (3.54 Å), 5.6 Al–Al (2.84 Å) and 5.6 La–B (2.84 Å) bonds per nm², for the two new faces together.", "The slab's two sides differ, so its energy and stress are their means, and any pair of numbers is in the order of the terminations.", "The slab is bare and stoichiometric. A learned potential (PET-OMat) chose its cut and starting positions, from which r²SCAN relaxed it, with its middle held. A reconstruction may have been missed, and no other thickness was tried."], "values": {"mean_surface_energy_J_per_m2": 1.43, "work_function_eV": [2.22, 3.96], "mean_tensile_surface_stress_averaged_over_directions_N_per_m": 1.1, "outer_atoms_move_out_from_slab_middle_A": [{"La": -0.2}, {"Al": -0.2}]}, "structure": {"cell": {"a": 4.213, "c": 5.68}, "sites": [["La", "1a", 0, 0, 0], ["Ru", "2e", 0, 0.5, 0.5], ["Al", "2h", 0.5, 0.5, 0.2498], ["B", "1b", 0, 0, 0.5]], "relaxed_in": "r²SCAN", "starting_structure": "a measured one from the Crystallography Open Database", "slab": {"atoms": 18, "thickness_A": 17.0, "surface_cell": {"a": 4.21, "b": 4.21, "gamma": 90.0}}}, "ground_state": {"method": "r²SCAN", "program": "dft", "energy_above_hull_meV_per_atom": 0, "magnetic_order": "none"}, "notes_on_the_results": {"notes": ["Another cut of this face gives 1.54 J/m²."]}, "run_times": {"this_property": ["The learned potential PET-OMat, first guess at the structure, which DFT may not use (6 atoms): 9 s on 4 vCPUs (AMD EPYC).", "The learned potential PET-OMat, screening and relaxations of candidate slabs, 3 runs (at most 112 atoms): from 39 s (1 face) to 2.8 min (12 faces) on 16 vCPUs (AMD EPYC), summing to 4.2 min.", "r²SCAN relaxation in a fixed cell, 5 runs (cell with vacuum): from 15 s (18 atoms, 81 k-points, 4 steps) to 1.7 min (60 atoms, 27 k-points, 6 steps) on 16 vCPUs (AMD EPYC), summing to 4.4 min.", "r²SCAN single point, 7 runs: from 14 s (18 atoms, 169 k-points, cell with vacuum) to 78 s (60 atoms, 52 k-points, cell with vacuum) on 16 vCPUs (AMD EPYC), summing to 4.5 min.", "r²SCAN single point, 3 runs (6 atoms): from 18 s (2,028 k-points) to 40 s (2,080 k-points) on 4 vCPUs (AMD EPYC), summing to 85 s.", "Together these used 3.6 vCPU-hours.", "These runs were for 5 cuts of its faces together."]}}